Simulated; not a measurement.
{"formula": "Zr3N4", "space_group": "I-43d", "property": "relaxed structure and ground state", "method": {"name": "rev-vdW-DF2", "program": "VASP 6.6.1", "in_general": "The crystal is relaxed with density functional theory in VASP, a plane-wave PAW code, using rev-vdW-DF2, a nonlocal van der Waals functional, with spin. DFT starts from a learned potential's guess (PET-MAD or PET-OMat) where that lies near the starting structure, and from the starting structure too where the guess goes far. A few collinear magnetic orders are tried wherever a moment survives, and the relaxation keeps the starting symmetry unless such an order lowers it. All this is at 0 K, for perfectly ordered crystals, without zero-point energy, spin–orbit coupling or a Hubbard U. VASP gives the energies, forces and stresses, and our own optimiser moves the atoms and the cell, with the stress corrected for the finite cutoff."}, "values": {"volume_Å3_per_atom": 10.97, "density_g_per_cm3": 7.13, "formation_energy_eV_per_atom": -1.724, "band_gap_eV": 0.75, "least_direct_gap_eV": 0.75, "magnetic_order": "none"}, "structure": {"cell": {"a": 6.748}, "sites": [["Zr", "12a", 0.375, 0, 0.25], ["N", "16c", 0.0692, 0.0692, 0.0692]], "relaxed_in": "rev-vdW-DF2", "starting_structure": "a measured one from the Crystallography Open Database", "before_relaxation": {"space_group": "I-43d", "cell": {"a": 6.74}, "sites": [["Zr", "12a", 0.375, 0, 0.25], ["N", "16c", 0.063, 0.063, 0.063]]}}, "measured": ["Measured at an unlisted temperature: a = 6.740 Å (Zerr et al., Nature Materials, 2003; COD 1533301). That crystal was made under high pressure. The relaxed volume is 0.4% larger. In the measured cell, the relaxed fractional coordinates put every atom within 0.08 Å of its measured place."], "notes_on_the_results": {"notes": ["Relaxed Zr₃N₄: space group I-43d, 14 atoms in the primitive cell, 10.97 Å³ per atom, 7.13 g/cm³", "Neighbours: Zr has 8 N (4 at 2.24 and 4 at 2.44 Å) and 12 Zr (8 at 3.16 and 4 at 3.77 Å). N has 6 Zr (3 at 2.24 and 3 at 2.44 Å).", "Formation energy: −1.724 eV per atom, from hcp Zr (space group P6_3/mmc) and N₂ molecules.", "Magnetism: no moments survive from a start with parallel spins.", "Band gap (rev-vdW-DF2): 0.75 eV, direct, at Γ."]}, "run_times": {"this_calculation": ["VASP, rev-vdW-DF2 single point, 3 runs (14 atoms): from 40 s (3×3×3 k-mesh, spin-polarised, light settings) to 66 s (6×6×6 k-mesh) on 16 vCPUs (AMD EPYC), summing to 2.5 min.", "The learned potential PET-OMat, finite-difference Hessian to precondition DFT's relaxation (14 atoms): 14 s on 4 vCPUs (AMD EPYC).", "VASP, rev-vdW-DF2 relaxation (14 atoms, 4×4×4 k-mesh, 4 steps): 2.3 min on 16 vCPUs (AMD EPYC).", "VASP, rev-vdW-DF2 single point with band energies (14 atoms, 5×5×5 k-mesh, bands at 49 k-points): 95 s on 16 vCPUs (AMD EPYC).", "Together these used 1.7 vCPU-hours."]}}